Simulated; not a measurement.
{"step": "CCHCHC* → 2 CHC*", "face": "NbSi₂(10-12)", "about": "Part of a network of reactions for the thermal atomic layer deposition of NbSi2 on itself. The slab was cut from the crystal at rev-vdW-DF2's lattice (a = 4.810, c = 6.607 Å), and is 7.6 Å thick, with its lowest 52% of atoms held and Si outermost. In rev-vdW-DF2 it had the lowest surface energy, by only 1 to 3%, of 24 endings of 6 low-index faces that aren't polar, each in its smallest cell, at chemical potentials midway between those of the film's equilibria with its two neighbouring solids. In rev-vdW-DF2's tests of this slab with Cl, CO and an adatom, a finer k-mesh than the energies' moved an energy of adsorption by up to 0.006 eV (0.5%), a wider cell (where the site was the same) by 0.01 eV (1.0%), and more held layers by 0.03 eV (2.5%), where the percentages are of those energies' mean size.", "method": "Plane-wave PAW DFT in our DFT code. rev-vdW-DF2 made the structures and vibrations, from starts that learned potentials proposed, and r²SCAN+rVV10, optB88-vdW and RPBE are single points on those structures. optB88-vdW is close kin to rev-vdW-DF2, so their agreement shows little, and RPBE has no dispersion, so it binds large fragments too weakly. A star marks what is adsorbed. Each fragment is alone in its cell on a clean face, where a film that grows is crowded and rough. Energies are electronic, with no zero-point energy unless they say so. The slab is Nb27Si60, with its lowest 45 atoms held, in a cell of 1.53 nm² by 22.5 Å, with a dipole correction. Its k-mesh is 2×2 shifted for structures and 3×3 shifted for energies, which are extrapolated from a Gaussian smearing of 0.2 eV. Each energy had a search for lower electronic states. rev-vdW-DF2's also tested for a magnet, and the other methods have spin only where it found one. Wavenumbers are with the slab held still, so by the reduced mass the stretch of a bond to one of its atoms is too low, by up to about half where that atom is much the lighter. Reactants and products are each at their lowest found, and apart, from runs that aren't among those timed here. Atoms count as bonded within 1.22 times the sum of their covalent radii plus 0.1 Å, and hollows of different stacking aren't told apart.", "search": "The learned potential PET-MAD began 18 scans and 40 guesses with the bonds half made, and refined the lowest, which it also tried at 24 other places. Another learned potential climbed from 32 copies of the lowest tops. DFT tried 2 of the lowest paths, and a lower one may exist. Moves between sites and conformers are taken to be faster than the step. One calculator jumped between all these structures, which is the likely cause of any warning on its trajectory's energy.", "known_errors": ["Against 15 barriers of small molecules on Ru, Rh, Ir and NiAl, derived from measurements (three are those of functionals that match molecular beams, one of them RPBE), the mean absolute error was 0.41 eV (46% of the mean size) in rev-vdW-DF2, 0.50 (55%) in r²SCAN+rVV10, 0.35 (39%) in optB88-vdW and 0.16 (18%) in RPBE. On average rev-vdW-DF2 put the 7 from the gas 0.56 eV (77%) too low, the 5 splittings on the surface 0.29 eV (31%) too low and the 3 recombinations 0.28 eV (22%) too high. In rev-vdW-DF2, 29 differences between them of over 0.2 eV (0.87 on average) were 58% off, and 86% had the right sign. So rev-vdW-DF2 missed our pass mark (0.2 eV and 25%, with differences under 50% off and 85% right in sign). RPBE met it. Trends between faces are barely tested. No measured case had a halogen, a precursor or a large ligand, or was on Mo or a silicide.", "A random 162 steps were searched again on PET-MAD alone, about three times as hard and from another seed. In rev-vdW-DF2 its top was over 0.1 eV lower (about 14% of a typical barrier) in 24, and that much higher in 11. Only 10 of the lower ones were converged saddles that lead to the products, and those were at most 0.5 eV lower.", "As a test of the program alone, VASP made r²SCAN+rVV10 single points on the same structures for 1099 steps of smaller fragments without spin. Its barriers differed from our DFT code's by a mean 0.004 eV (0.6% of their mean size), and by at most 0.03."], "outcome": "The top is a saddle that was converged on DFT's forces, with a negative curvature along its mode. DFT relaxations from its two sides gave the structures before and after it. Those could stop at 0.05 eV/Å, so either may be a shelf and no true minimum.", "top_above_the_reactants_eV": {"rev-vdW-DF2": 1.58, "r²SCAN+rVV10": 1.69, "optB88-vdW": 1.56, "RPBE": 1.63, "range": "0.13 eV, 8% of their mean size (0.13 eV without RPBE)"}, "reaction_energy_eV": {"rev-vdW-DF2": 0.02, "r²SCAN+rVV10": 0.05, "optB88-vdW": -0.03, "RPBE": -0.07, "range": "0.12 eV, of values near zero (0.08 eV without RPBE)", "signs": "differ, but only by RPBE's"}, "rates": {"about": "By transition-state theory, at kT/h over the highest in free energy of the top and the two sides, with no tunnelling, diffusion or count of equivalent paths. Where two fragments meet, a constant is per site, and is to be multiplied by both coverages. The adsorbate's atoms vibrate harmonically on a rigid slab, with imaginary modes and those under 50 cm⁻¹ raised to that, which understates the entropy of what is loosely bound.", "°C": [200, 300, 400], "forward": {"rev-vdW-DF2_zero_point_change_to_the_top_eV": -0.13, "rev-vdW-DF2_prefactor_over_the_top_at_300_°C_per_s": "1.3e+13", "log10_rate_constant_per_s": {"rev-vdW-DF2": [-2.5, 0.3, 2.3], "r²SCAN+rVV10": [-3.7, -0.7, 1.5], "optB88-vdW": [-2.3, 0.5, 2.4], "RPBE": [-3.0, -0.1, 1.9], "range": [1.4, 1.2, 0.9], "range_without_RPBE": [1.4, 1.2, 0.9]}}, "backward": {"rev-vdW-DF2_zero_point_change_to_the_top_eV": -0.05, "rev-vdW-DF2_prefactor_over_the_top_at_300_°C_per_s": "9.6e+12", "log10_rate_constant_per_s": {"rev-vdW-DF2": [-3.1, -0.3, 1.8], "r²SCAN+rVV10": [-4.0, -1.0, 1.1], "optB88-vdW": [-3.5, -0.5, 1.5], "RPBE": [-4.7, -1.6, 0.6], "range": [1.6, 1.3, 1.2], "range_without_RPBE": [0.9, 0.7, 0.7]}}}, "in_rev-vdW-DF2": {"apart": {"CCHCHC*": "C to 1 Nb and 2 Si (×2); C to 1 Nb (×2)", "CHC*": "C to 1 Nb and 2 Si; C to 1 Nb and 1 Si"}, "along_the_path": {"before": {"eV_against_the_top_on_the_structures_mesh": -1.56, "parting_C2–C4_Å": 1.44, "bonded": "C to 1 Nb and 2 Si (×2); C to 1 Nb (×2)"}, "top": {"eV_against_the_top_on_the_structures_mesh": 0.0, "parting_C2–C4_Å": 2.24, "bonded": "C to 1 Nb and 2 Si (×2); C to 1 Nb and 1 Si; C to 2 Nb"}, "after": {"eV_against_the_top_on_the_structures_mesh": -0.38, "parting_C2–C4_Å": 2.81, "bonded": "C to 1 Nb and 2 Si (×2); C to 1 Nb and 1 Si; C to 2 Nb and 1 Si"}}, "at_the_top": {"bonds_to_the_slab_Å": {"C1–Si(s)": [1.82, 1.9], "C1–Nb(s)": [2.37], "C2–Si(s)": [1.9], "C2–Nb(s)": [2.47], "C4–Nb(s)": [2.23, 2.69], "C6–Si(s)": [1.84, 1.94], "C6–Nb(s)": [2.33]}, "own_bonds_Å": {"C1–C2": 1.42, "C2–H3": 1.1, "C4–H5": 1.09, "C4–C6": 1.41}, "bader_charge_e": -4.07, "bader_charges_e": {"C1": -1.55, "C2": -0.75, "H3": 0.06, "C4": -0.43, "H5": 0.07, "C6": -1.47}, "work_function_eV": {"clean": 4.98, "with_it": 4.68}, "d_band_centre_of_the_bonded_atoms_when_clean_eV": 0.6, "largest_move_of_a_slab_atom_Å": 0.66, "wavenumbers_cm-1": "205i 309 327 388 412 433 467 556 681 694 750 845 906 1100 1147 1216 2995 3029", "structure_Å": "C1 0.00 0.00 0.35; C2 1.19 -0.67 0.75; H3 1.64 -0.43 1.72; C4 2.73 0.91 0.37; H5 3.29 0.59 1.25; C6 1.85 2.01 0.27; Nb(s) 1.48 0.46 -1.43; Si(s) -1.31 -0.74 -0.67; Si(s) -0.08 1.90 0.35; Si(s) 2.03 -1.99 -0.31; Nb(s) 4.38 -0.60 -1.13; Si(s) 2.42 3.51 -0.63"}}, "run_times": ["a search for a fragment's poses with the learned potential PET-MAD (93 atoms): 789 s on 16 vCPUs (Intel Xeon).", "a search for a step's saddles with the learned potential PET-MAD (93 atoms): 793 s on 16 vCPUs (Intel Xeon).", "rev-vdW-DF2 search for a saddle and its ends in our DFT code, with the learned potential PET-MAD choosing the steps, 2 runs (93 atoms): 328 to 456 s each on 16 vCPUs (AMD EPYC).", "rev-vdW-DF2 relaxation of a slab in our DFT code (87 atoms): 33 s on 16 vCPUs (AMD EPYC).", "rev-vdW-DF2 single point on a slab in our DFT code, with a search for lower electronic states, 3 runs (87 to 93 atoms): 16 to 230 s each on 16 vCPUs (AMD EPYC).", "r²SCAN+rVV10 single point on a slab in our DFT code, with a search for lower electronic states, 2 runs (87 to 93 atoms): 126 to 278 s each on 16 vCPUs (AMD EPYC, Intel Xeon).", "optB88-vdW single point on a slab in our DFT code, with a search for lower electronic states, 2 runs (87 to 93 atoms): 36 to 42 s each on 16 vCPUs (AMD EPYC).", "RPBE single point on a slab in our DFT code, with a search for lower electronic states, 2 runs (87 to 93 atoms): 31 to 126 s each on 16 vCPUs (AMD EPYC, Intel Xeon).", "searches for saddles and their ends with a learned potential, and not DFT (93 atoms): 31 s on one shared H100.", "rev-vdW-DF2 force constants of an adsorbate by finite differences in our DFT code (93 atoms): 566 s on 16 vCPUs (AMD EPYC)."]}